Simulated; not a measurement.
{"formula": "LaSc(BO3)2", "space_group": "R-3", "property": "electronic permittivity and Born charges", "method": {"name": "HSE06 perturbation theory, with the ions held, on the structure from r²SCAN", "program": "dft", "known_error": "In our tests of HSE06 on 19 crystals without moments, the electronic permittivity was typically 2% from the measured one, and at worst 35% too low."}, "notes": ["The indices and the reflectance, at normal incidence, hold well below the gap and above the vibrations, and the polarisability is by Clausius and Mossotti's relation. A single permittivity is a mean over directions, and the single index and the reflectance follow from the mean electronic permittivity. The principal indices are listed lowest first, and the birefringence is their spread.", "Tensors have x along a and y in the plane of a and b, and a Born tensor is that of the atom at its site's listed position, with a row for each direction of the field.", "The structure's stability wasn't tested in HSE06.", "The remaining notes are on the crystal's structure and ground state.", "The gap in r²SCAN is typically 20 to 30% too narrow, by our tests."], "values": {"electronic_permittivity": 3.26, "refractive_index": 1.81, "principal_refractive_indices": [1.748, 1.835, 1.835], "birefringence": 0.087, "reflectance_below_the_gap": 0.083, "electronic_polarisability_Å3_per_formula_unit": 12.1, "electronic_permittivity_tensor": [[3.37, 0, 0], [0, 3.37, 0], [0, 0, 3.05]], "born_charges_e": [{"site": "La", "mean": 4.18, "tensor": [[4.13, 0.05, 0], [-0.05, 4.13, 0], [0, 0, 4.29]]}, {"site": "Sc", "mean": 3.9, "tensor": [[3.88, -0.1, 0], [0.1, 3.88, 0], [0, 0, 3.95]]}, {"site": "B", "mean": 2.22, "tensor": [[2.99, -0.02, 0], [0.02, 2.99, 0], [0, 0, 0.67]]}, {"site": "O", "mean": -2.09, "tensor": [[-2.25, -0.44, -0.53], [-0.47, -2.41, 0.25], [-0.5, 0.25, -1.6]]}]}, "structure": {"cell": {"a": 4.978, "c": 16.524}, "sites": [["La", "3a", 0, 0, 0], ["Sc", "3b", 0, 0, 0.5], ["B", "6c", 0, 0, 0.2413], ["O", "18f", 0.0379, 0.4145, 0.9101]], "relaxed_in": "r²SCAN", "starting_structure": "a calculated one, made by putting other elements into a structure from the Materials Project or the Crystallography Open Database and relaxing it with the learned potential PET-OMat"}, "ground_state": {"method": "r²SCAN", "program": "dft", "energy_above_hull_meV_per_atom": 16, "magnetic_order": "none"}, "run_times": {"this_property": ["HSE06 single point (10 atoms, 25 k-points): 6 s on 16 vCPUs (AMD EPYC).", "HSE06 DFPT permittivity and Born charges with their ground state (10 atoms, 25 k-points, further k-points of its own for the field's response): 20 s on 16 vCPUs (AMD EPYC).", "Together these used 6.9 vCPU-minutes."]}}